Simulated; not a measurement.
{"formula": "Rb3Ba2PaO6", "space_group": "C2/m", "property": "effective masses", "method": {"name": "r²SCAN without spin–orbit coupling or phonons, as the bare bands' conductivity masses, averaged over each edge's carriers at 300 K", "program": "The DFT code and BoltzTraP2 26.3.1"}, "notes": ["A carrier's mass is the harmonic mean over directions.", "The distance to the next band is the least at one k-point, among the states within 0.1 eV of the edge.", "In reality an actinide's 5f bands are much changed by spin–orbit coupling and by correlation, which are left out, so the figures for any edge that is made of them are only a rough guide.", "Coordinates of k are in the reciprocal axes of the conventional cell.", "The remaining notes are on the crystal's structure and ground state.", "Few compounds of Pa have been made, so a missing competing phase is likelier than usual.", "Where empty 5f levels set the gap, that in r²SCAN can be far narrower than a hybrid functional's, and we haven't tested it against measurement.", "With spin–orbit coupling a gap in r²SCAN is usually too narrow, so it needn't be nearer the real one than the gap without."], "caution": "Some of these results are doubtful; see the notes after them.", "values": {"electron_mass_mₑ": 3.9, "electron_masses_by_direction_mₑ": {"along b": 3.2, "at 6° from the normal to the bc plane": 3.9, "at 6° from c": 5.2}, "electron_density_of_states_mass_mₑ": 4.7, "effective_density_of_conduction_states_at_300_K_per_cm3": 2.6e+20, "conduction_bottom_at": "Γ", "distance_to_the_next_conduction_band_eV": 0.15, "hole_mass_mₑ": 2.2, "hole_masses_by_direction_mₑ": {"at 15° from [101]": 2.0, "along b": 2.1, "at 13° from [10−1]": 2.6}, "hole_density_of_states_mass_mₑ": 5.3, "effective_density_of_valence_states_at_300_K_per_cm3": 3e+20, "valence_top_at": "zone-boundary point k = (0.5, 0.5, −0.5)", "distance_to_the_next_valence_band_eV": 0.05}, "structure": {"cell": {"a": 6.651, "b": 11.513, "c": 6.859, "beta": 108.94}, "sites": [["Rb", "2a", 0, 0, 0], ["Rb", "4g", 0, 0.3352, 0], ["Ba", "4h", 0, 0.1668, 0.5], ["Pa", "2d", 0, 0.5, 0.5], ["O", "4i", 0.2839, 0, 0.6871], ["O", "8j", 0.2018, 0.3608, 0.6875]], "relaxed_in": "r²SCAN", "starting_structure": "a calculated one from the Alexandria database"}, "ground_state": {"method": "r²SCAN", "program": "dft", "energy_above_hull_meV_per_atom": 0, "magnetic_order": "none"}, "notes_on_the_results": {"on_the_method": {"known_error": "We have no test on bands as narrow as its electrons', whose masses depend strongly on the functional, and whose real carriers often hop as small polarons."}}, "run_times": {"this_property": ["r²SCAN single point with band energies, 5 runs (12 atoms, 36 k-points): from 8 s (bands at 292 k-points) to 24 s (bands at 320 k-points) on 16 vCPUs, summing to 86 s.", "BoltzTraP2, band interpolation and Boltzmann transport (12 atoms, 8 bands, 593 irreducible k-points): 7 s on 4 vCPUs (Intel Xeon).", "Together these used 23 vCPU-minutes."]}}